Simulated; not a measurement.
{"formula": "Pb2As3O6Br", "space_group": "P2_1/m", "property": "electronic permittivity and Born charges", "method": {"name": "HSE06 perturbation theory, with the ions held, on the structure from r²SCAN", "program": "dft", "known_error": "In our tests of HSE06 on 19 crystals without moments, the electronic permittivity was typically 2% from the measured one, and at worst 35% too low."}, "notes": ["The indices and the reflectance, at normal incidence, hold well below the gap and above the vibrations, and the polarisability is by Clausius and Mossotti's relation. A single permittivity is a mean over directions, and the single index and the reflectance follow from the mean electronic permittivity. The principal indices are listed lowest first, and the birefringence is their spread.", "Tensors have x along a and y in the plane of a and b, and a Born tensor is that of the atom at its site's listed position, with a row for each direction of the field. An element's sites are numbered in the structure's order.", "The structure's stability wasn't tested in HSE06.", "The values leave out spin–orbit coupling.", "The remaining notes are on the crystal's structure and ground state.", "The gap in r²SCAN is typically 20 to 30% too narrow, by our tests.", "With spin–orbit coupling a gap in r²SCAN is usually too narrow, so it needn't be nearer the real one than the gap without."], "values": {"electronic_permittivity": 4.01, "refractive_index": 2.0, "principal_refractive_indices": [1.958, 1.981, 2.064], "birefringence": 0.107, "reflectance_below_the_gap": 0.111, "electronic_polarisability_Å3_per_formula_unit": 27.6, "electronic_permittivity_tensor": [[3.88, 0, -0.05], [0, 4.26, 0], [-0.05, 0, 3.87]], "born_charges_e": [{"site": "Pb1", "mean": 3.09, "tensor": [[2.69, 0, -0.02], [0, 3.57, 0], [-0.12, 0, 3.0]]}, {"site": "Pb2", "mean": 3.27, "tensor": [[2.56, 0, 0.17], [0, 3.52, 0], [0.01, 0, 3.75]]}, {"site": "As1", "mean": 2.95, "tensor": [[3.08, 0, 0.28], [0, 3.84, 0], [0.39, 0, 1.93]]}, {"site": "As2", "mean": 3.12, "tensor": [[3.84, 0, 0.13], [0, 3.31, 0], [-0.51, 0, 2.22]]}, {"site": "As3", "mean": 2.64, "tensor": [[2.73, 0, -0.98], [0, 2.95, 0], [-0.5, 0, 2.23]]}, {"site": "O1", "mean": -2.17, "tensor": [[-2.76, 0, 2.21], [0, -1.2, 0], [0.91, 0, -2.56]]}, {"site": "O2", "mean": -2.28, "tensor": [[-2.97, 0, -0.85], [0, -2.03, 0], [-0.22, 0, -1.84]]}, {"site": "O3", "mean": -2.33, "tensor": [[-1.96, -0.59, -0.2], [-0.77, -2.86, -0.37], [0.19, 0.24, -2.17]]}, {"site": "O4", "mean": -2.14, "tensor": [[-2.01, -1.3, -0.27], [-1.34, -3.17, -0.01], [-0.15, 0.03, -1.25]]}, {"site": "Br", "mean": -1.67, "tensor": [[-1.22, 0, 0], [0, -1.9, 0], [-0.03, 0, -1.88]]}]}, "structure": {"cell": {"a": 8.344, "b": 5.378, "c": 10.776, "beta": 107.48}, "sites": [["Pb", "2e", 0.0315, 0.25, 0.221], ["Pb", "2e", 0.157, 0.25, 0.6076], ["As", "2e", 0.6002, 0.25, 0.1845], ["As", "2e", 0.6037, 0.25, 0.8352], ["As", "2e", 0.7346, 0.25, 0.5831], ["O", "2e", 0.7655, 0.25, 0.7597], ["O", "2e", 0.7998, 0.25, 0.2977], ["O", "4f", 0.1185, 0.509, 0.4087], ["O", "4f", 0.4809, 0.0032, 0.7368], ["Br", "2e", 0.1919, 0.25, 0.9236]], "relaxed_in": "r²SCAN", "starting_structure": "a calculated one from the Materials Project"}, "ground_state": {"method": "r²SCAN", "program": "dft", "energy_above_hull_meV_per_atom": 0, "magnetic_order": "none"}, "run_times": {"this_property": ["HSE06 single point (24 atoms, 9 k-points): 22 s on 16 vCPUs (AMD EPYC).", "HSE06 DFPT permittivity and Born charges with their ground state (24 atoms, 9 k-points, further k-points of its own for the field's response): 2.7 min on 16 vCPUs (AMD EPYC).", "Together these used 49 vCPU-minutes."]}}